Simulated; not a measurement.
{"formula": "C10H10Cl4I2N2O2U", "space_group": "C2/m", "property": "relaxed structure and formation energy", "method": {"name": "r²SCAN+rVV10", "program": "dft", "known_error": "On molecular and organic crystals with hydrogen in our tests, none with a Hubbard U, it put 14 formation energies 0.1 eV per atom below their measured enthalpies, and made volumes 5% too small, on average. Its competing phases and elements may have used any of our builds. Put on one zero, their energies agreed within 0.13 meV per atom in nine of ten, but about one magnetic run in fifty ended in another state."}, "notes": ["The values with spin–orbit coupling rest on a further run, with no atom moved. All the others leave it out. With Pa to Cm we haven't tested the coupling's effect on the formation energy against measurement, and it can differ much between functionals and between programs.", "The hull is built from a list of measured and predicted phases of these elements, in the same method. Most of those were relaxed by a learned potential and then loosely by DFT, which in a few left the potential's cell as it was.", "In our tests the cohesive energies of Th to Cm missed by up to 1 eV per atom.", "The formation energy leaves out zero-point energy, which matters with so much hydrogen, and in our tests those of compounds rich in N–H bonds lay 0.06 to 0.19 eV per atom below their measured enthalpies.", "The cohesive energy is relative to free atoms, and not to free molecules.", "An organic compound can lie far above the hull and still keep, since its bonds change only over high barriers.", "The groups are judged by their atoms' distances, and leave out bonds to metals.", "A label such as H1 counts that element's sites, in the structure's order.", "Our list of phases has no other structure of this formula, so none was compared.", "Uranium has no stable isotope, so this crystal is radioactive.", "In a crystal of molecules, the gap in r²SCAN+rVV10 was typically 35 to 45% narrower than by G₀W₀ in our tests.", "With spin–orbit coupling a gap in r²SCAN+rVV10 is usually too narrow, so it needn't be nearer the real one than the gap without."], "structure": {"cell": {"a": 15.883, "b": 8.566, "c": 6.993, "beta": 103.44}, "sites": [["N", "4i", 0.4153, 0, 0.3087], ["H", "4i", 0.445, 0, 0.1932], ["H", "8j", 0.0849, 0.2585, 0.6882], ["H", "8j", 0.1597, 0.2475, 0.4089], ["U", "2a", 0, 0, 0], ["C", "4i", 0.3328, 0, 0.6077], ["C", "8j", 0.1037, 0.3622, 0.6197], ["C", "8j", 0.145, 0.3588, 0.4673], ["O", "4i", 0.0313, 0, 0.7714], ["I", "4i", 0.2634, 0, 0.8262], ["Cl", "4g", 0, 0.3099, 0], ["Cl", "4i", 0.1668, 0, 0.1893]], "relaxed_in": "r²SCAN+rVV10", "before_relaxation": {"source": "a measured one from the Crystallography Open Database", "space_group": "C2/m", "cell": {"a": 16.062, "b": 8.627, "c": 6.985, "beta": 102.85}, "sites": [["N", "4i", 0.4141, 0, 0.3061], ["H", "4i", 0.435, 0, 0.207], ["H", "8j", 0.091, 0.277, 0.672], ["H", "8j", 0.16, 0.27, 0.42], ["U", "2a", 0, 0, 0], ["C", "4i", 0.3323, 0, 0.6068], ["C", "8j", 0.1049, 0.3625, 0.6219], ["C", "8j", 0.1461, 0.3599, 0.469], ["O", "4i", 0.0329, 0, 0.7741], ["I", "4i", 0.2633, 0, 0.8273], ["Cl", "4g", 0, 0.3087, 0], ["Cl", "4i", 0.1634, 0, 0.1921]]}}, "values": {"formation_energy_eV_per_atom": -0.537, "energy_above_hull_meV_per_atom": 202, "cohesive_energy_eV_per_atom": 4.73, "band_gap_eV": 2.34, "gap_is_direct": true, "least_direct_gap_eV": 2.34, "density_g_per_cm3": 2.96, "volume_Å3_per_atom": 14.93, "magnetic_order": "none", "formation_energy_with_spin_orbit_eV_per_atom": -0.539, "band_gap_with_spin_orbit_eV": 2.04, "least_direct_gap_with_spin_orbit_eV": 2.07, "covalent_groups_of_non_metals_per_formula_unit": {"C5H5IN": 2}, "dimensions_of_bonding": 0, "is_polar": false, "nearest_neighbours_Å": {"N–H": 1.03, "H–C": 1.08, "C–C": 1.38, "U–O": 1.78, "C–I": 2.08, "H–Cl": 2.41}, "neighbours": {"N": "1 H at 1.03 Å and 2 C at 1.34 Å (C–N–C 123°)", "H1": "1 N at 1.03 Å, facing 2 Cl at 2.41 Å (N–H···Cl 137°)", "H2 and H3": "1 C at 1.08 Å", "U": "2 O at 1.78 Å (180° apart) and 4 Cl (2 at 2.65 and 2 at 2.67 Å) [UO₂Cl₄ octahedron, uneven bonds]", "C1": "2 C at 1.40 Å (120° apart) and 1 I at 2.08 Å", "C2": "1 H at 1.08 Å, 1 N at 1.34 Å and 1 C at 1.38 Å (N–C–C 120°)", "C3": "1 H at 1.08 Å and 2 C at 1.38 and 1.40 Å (C–C–C 119°)", "O": "1 U at 1.78 Å", "I": "1 C at 2.08 Å", "Cl1 and Cl2": "2 H at 2.41 to 2.64 Å (bonded to other atoms) and 1 U at 2.65 to 2.67 Å"}, "lowest_mixture_of_other_formulas": [{"formula": "C", "share_of_atoms": 0.323}, {"formula": "NH4Cl", "space_group": "P-43m", "share_of_atoms": 0.263, "formation_energy_eV_per_atom": -0.706, "structure_is_from": "the Materials Project"}, {"formula": "NH4I3", "space_group": "Pnma", "share_of_atoms": 0.166, "formation_energy_eV_per_atom": -0.387, "structure_is_from": "the Materials Project"}, {"formula": "U2O2Cl5", "space_group": "C2/m", "share_of_atoms": 0.104, "formation_energy_eV_per_atom": -2.603, "structure_is_from": "our own calculations"}, {"formula": "(H3O)Cl·2H2O", "space_group": "Cc", "share_of_atoms": 0.101, "formation_energy_eV_per_atom": -1.036, "structure_is_from": "the Materials Project"}, {"formula": "U2O3Cl4", "space_group": "C2/m", "share_of_atoms": 0.042, "formation_energy_eV_per_atom": -2.751, "structure_is_from": "our own calculations"}, {"formula": "I2", "share_of_atoms": 0.002}], "energy_above_that_mixture_meV_per_atom": 202}, "measured": ["Measured at an unlisted temperature: a = 16.062 Å, b = 8.627 Å, c = 6.985 Å and β = 102.85° (Andrews and Cahill, Dalton transactions, 2012; COD 7018436). The relaxed volume is 1.9% smaller. In the measured cell, the relaxed fractional coordinates put every atom but H within 0.07 Å of its measured place, and every H within 0.23 Å. A measured place of H is often rough, above all where it was found with X-rays, which hardly see H and put it too near the atom that it is bonded to.", "Measured: volume 15.22 Å³/atom (293 K, diffraction)."], "notes_on_the_results": {"notes": ["DFT reaches this structure both by itself and after a learned potential has taken the relaxation's first steps. No distortion of lower symmetry was looked for, except any that an order of spins or orbitals brings, so the crystal may be unstable against one.", "The strongest bonds, judged by their lengths, form separate C₅H₅NI and UO₂Cl₄ groups, and the shortest contact between those is H–Cl at 2.41 Å. Between atoms other than H it is N–Cl at 3.24 Å.", "The formation energy is relative to N₂ molecules, H₂ molecules, α-U, graphite, O₂ molecules, solid I₂ and Cl₂ molecules.", "No moments survive from a start with parallel spins.", "The band gap is direct, at the zone-boundary point k = (1, 0, 0). The conduction bands are as low at the zone-boundary point k = (0, 0, 0.5), to within 0.01 eV. Here k is in the reciprocal axes of the conventional cell."]}, "run_times": {"relaxation_and_ground_state": ["The learned potential PET-OMat, first guess at the structure, which DFT may not use (31 atoms): 12 s on 4 vCPUs (Intel Xeon).", "r²SCAN+rVV10 single point, 2 runs (31 atoms, 24 k-points, spin-polarised): 14 s each on 16 vCPUs (AMD EPYC).", "r²SCAN+rVV10 single point (31 atoms, 18 k-points): 16 s on 4 vCPUs (AMD EPYC).", "r²SCAN+rVV10 relaxation, 5 runs (31 atoms): from 31 s (24 k-points, 2 steps) to 4.1 min (24 k-points, 18 steps) on 16 vCPUs (AMD EPYC), summing to 8.2 min.", "r²SCAN+rVV10 single point with band energies, 3 runs (31 atoms, 24 k-points): from 10 s (bands at 15 k-points) to 17 s (bands at 64 k-points) on 16 vCPUs, summing to 41 s.", "r²SCAN+rVV10+SOC single point with band energies, 2 runs (31 atoms, 18 k-points): 21 s (with a search for the band edges over many further k-points) and 22 s (bands at 11 k-points) on 16 vCPUs (AMD EPYC).", "Together these used 2.7 vCPU-hours."]}}